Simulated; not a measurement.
{"formula": "LiZnP", "space_group": "F-43m", "property": "a U for most anions' p and metals' d shells, and the gap", "method": {"name": "ACBN0, starting from the crystal as relaxed in r²SCAN", "program": "Octopus 16.4; Quantum ESPRESSO 7.5", "run_in": "PBEsol+U by ACBN0", "as_run": ["Octopus calculated a U, less its J, for each shell below, from its own orbitals and occupations by ACBN0, self-consistently in PBEsol, without spin or spin–orbit coupling and with no atom moved."], "by_quantity": ["band gap: PBEsol with ACBN0's U's"], "in_general": "ACBN0 gives most anions' p shells and most metals' filled or filling d shells a U, from their Hartree–Fock energy, self-consistently in PBEsol without spin–orbit coupling. Its orbitals aren't orthogonalised, which can change gaps by 1 eV. A magnet starts from its ground state's order, and its orbitals' states aren't searched. On 67 crystals, four magnetic, our tests missed measured gaps by 0.5 eV on average, and by up to 2.4. Octopus calculates the U's and the bands, and Quantum ESPRESSO checks the gap with the same U's. Our own scripts read the gaps from them."}, "notes": ["Octopus calculated a U, less its J, for each shell below, from its own orbitals and occupations by ACBN0, self-consistently in PBEsol, without spin or spin–orbit coupling and with no atom moved.", "Hubbard U: Zn 3d 18.38 and P 3p 3.64 eV. No other shell gets one. A state counts towards a U by its share on that shell, so the U is smaller, often by half, where the shell's band mixes with another.", "The band edges were sought on the k-mesh, and at the ground state's own edges and nearest valleys."], "values": {"band_gap_by_ACBN0_in_eV": 2.05, "mean_U_of_the_most_electronegative_anion's_p_shell_by_ACBN0_in_eV": 3.6}, "structure": {"cell": {"a": 5.705}, "sites": [["Li", "4a", 0, 0, 0], ["Zn", "4b", 0.5, 0.5, 0.5], ["P", "4c", 0.25, 0.25, 0.25]], "relaxed_in": "r²SCAN", "starting_structure": "a measured one from the Crystallography Open Database"}, "notes_on_the_results": {"notes": ["Band gap: those U's give 2.05 eV (Quantum ESPRESSO, which checks it, gives 2.11 eV). It is indirect, and the least direct one is 2.53 eV. In plain PBEsol, on the same structure, the gap is 1.14 eV."]}, "run_times": {"this_calculation": ["Octopus, PBEsol ACBN0 self-consistent DFT+U ground state with a second run without U (3 atoms, 4×4×4 k-mesh, 24×24×24 real-space grid): 56 s on 16 vCPUs (Intel Xeon)."]}}